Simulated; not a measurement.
{"formula": "K2LiSnCl5", "space_group": "Cmc2_1", "property": "orbital make-up of the electronic states", "method": {"name": "r²SCAN+rVV10, with Löwdin's projections of the states", "program": "our DFT code", "known_error": "In our tests on 61 crystals, our DFT code and VASP agreed within 0.05 eV on a centre and 1 point on a share nine times in ten, but another choice of orbitals often changes a share by 10 to 60% of itself, and typically moves a centre by 0.1 eV, or by 0.3 for an early metal's d and 0.7 for a metal's p."}, "notes": ["Our DFT code projects the states on free atoms' orbitals, made orthogonal by Löwdin's method, and our own script averages over energy, so counts and shares are approximate.", "A shell's centre is the mean energy of the middle 80% of its filled states, over all its element's atoms, and its marks are the means around their 10% and 90% points. Its count includes its share of the bonds, so a formally empty shell has one too.", "Energies are from the valence-band top, and states are counted down to −17 eV. A shell may have gaps between its marks, so its centre is a mean and needn't be a level. Weight in a distant band can pull a mark far out, and the centre too.", "The shares of the highest filled and the lowest empty state are means over any states that are degenerate with them. Those within 0.3 eV can differ, since a flatter band nearby can outweigh that state.", "The rest of the states lies in shells that aren't named, such as most elements' outer s, or in no orbital, as between the atoms. Most metals' empty p shells aren't projected on, so their neighbours' counts and shares take in part of that weight.", "These states are calculated without spin–orbit coupling, which would split Sn 5p.", "The remaining notes are on the crystal's structure and ground state.", "The gap of a halide in r²SCAN+rVV10 is typically 25 to 35% too narrow, by our tests."], "values": {"filled_shells": {"K 3p": {"electrons_per_atom": 6.0, "centre_eV": -12.1, "lower_mark_eV": -12.2, "upper_mark_eV": -12.0}, "Sn 5s": {"electrons_per_atom": 1.9, "centre_eV": -4.49, "lower_mark_eV": -7.8, "upper_mark_eV": -0.1}, "Sn 5p": {"electrons_per_atom": 1.4, "centre_eV": null, "lower_mark_eV": null, "upper_mark_eV": -1.1}, "Cl 3p": {"electrons_per_atom": 5.6, "centre_eV": -1.96, "lower_mark_eV": -3.5, "upper_mark_eV": -1.0}}, "shares_within_0.3_eV_of_the_valence_band_top_percent": {"Cl 3p": 65, "Sn 5s": 27, "Sn 5p": 6, "the rest": 2}, "shares_within_0.3_eV_of_the_conduction_band_bottom_percent": {"Sn 5p": 67, "Cl 3p": 21, "the rest": 11}, "shares_of_the_highest_filled_state_percent": {"Cl 3p": 67, "Sn 5s": 26, "Sn 5p": 5, "the rest": 2}, "shares_of_the_lowest_empty_state_percent": {"Sn 5p": 69, "Cl 3p": 20, "the rest": 11}}, "structure": {"cell": {"a": 4.227, "b": 18.195, "c": 12.779}, "sites": [["K", "4a", 0, 0.1021, 0], ["K", "4a", 0, 0.1519, 0.3627], ["Li", "4a", 0, 0.2376, 0.6053], ["Sn", "4a", 0, 0.4567, 0.2204], ["Cl", "4a", 0, 0.1005, 0.6141], ["Cl", "4a", 0, 0.2685, 0.01], ["Cl", "4a", 0, 0.3379, 0.3196], ["Cl", "4a", 0, 0.3557, 0.6779], ["Cl", "4a", 0, 0.4837, 0.9176]], "relaxed_in": "r²SCAN+rVV10", "starting_structure": "a calculated one from the Alexandria database"}, "ground_state": {"method": "r²SCAN+rVV10", "program": "our DFT code", "energy_above_hull_meV_per_atom": 77, "magnetic_order": "none"}, "notes_on_the_results": {"notes": ["Part of Sn 5p lies far down, among the s bands, which pull its lower mark down to −14.6 eV, and can pull its centre too, which comes out at −4.44 eV, so neither is given as a value.", "The highest energy at which K 3p holds most of the states is −11.92 eV, and the next band begins 5.40 eV above that."]}, "run_times": {"this_property": ["Our DFT code, r²SCAN+rVV10 single point with density of states (18 atoms, 108 k-points, 980-point k-mesh for the density of states): 2.2 min on 16 vCPUs (Intel Xeon)."]}}